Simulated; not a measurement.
{"formula": "Na2YPuO6", "space_group": "R3", "property": "relaxed structure and formation energy", "method": {"name": "r²SCAN", "program": "dft", "known_error": "On compounds of Pa to Cm in our tests, with or without rVV10, it missed over 50 measured formation enthalpies by 0.07 to 0.08 eV per atom and 147 volumes by 2.2% on average."}, "notes": ["A learned potential took the relaxation's first steps, and DFT finished it. No distortion of lower symmetry was looked for, except any that an order of spins or orbitals brings, so the crystal may be unstable against one.", "The values with spin–orbit coupling rest on a further run, with no atom moved and the spins started along c. All the others leave it out. With Pa to Cm we haven't tested the coupling's effect on the formation energy against measurement, and it can differ much between functionals and between programs.", "The hull is built from a list of measured and predicted phases of these elements, in the same method. Most of those were relaxed by a learned potential and then loosely by DFT, which in a few left the potential's cell as it was.", "In our tests the cohesive energies of 22 transition metals missed by 0.4 eV per atom on average, and a compound carries its elements' errors in proportion.", "In our tests the cohesive energies of Th to Cm missed by up to 1 eV per atom.", "The density takes Pu's mass number as 244.", "A label such as Na1 counts that element's sites, in the structure's order.", "The formation energy is relative to bcc Na, hcp Y (ferromagnetic in r²SCAN, unlike the real metal; the moments lower that metal by about 40 meV per Y atom), distorted δ-Pu (not its usual form, antiferromagnetic in r²SCAN, unlike the real metal) and O₂ molecules.", "Our list of phases has no other structure of this formula, so none was compared.", "A partly filled 5f shell has several states in r²SCAN, and a calculation can end in one that is up to 0.1 eV per atom above the lowest, with another gap and another ranking of the magnetic orders.", "The moments on plutonium are the spins alone, without the orbital moment, which opposes the spin and is usually as large or larger. The real moments on plutonium, and their order, may be quite different, or they may vanish.", "Plutonium has no stable isotope, so this crystal is radioactive.", "Its gap is called direct or indirect in the zone of the magnetic cell, which is twice as large as the crystal's primitive cell and folds its bands. r²SCAN puts the filled 5f levels of plutonium too high and the empty ones too low, so the real gap may be much wider than r²SCAN's, as it was by 1.5 to 2 eV in our tests of three dioxides.", "With spin–orbit coupling a gap in r²SCAN is usually too narrow, so it needn't be nearer the real one than the gap without.", "r²SCAN can choose the wrong magnetic order, or give one to a crystal that really has none."], "structure": {"cell": {"a": 5.742, "c": 14.467}, "sites": [["Na", "3a", 0, 0, 0], ["Na", "3a", 0, 0, 0.4989], ["Y", "3a", 0, 0, 0.2314], ["Pu", "3a", 0, 0, 0.7287], ["O", "9b", 0.0165, 0.4138, 0.4718], ["O", "9b", 0.0842, 0.7221, 0.3137]], "relaxed_in": "r²SCAN", "before_relaxation": {"source": "a calculated one from the Alexandria database", "space_group": "R3", "cell": {"a": 5.811, "c": 14.631}, "sites": [["Na", "3a", 0, 0, 0], ["Na", "3a", 0, 0, 0.4999], ["Y", "3a", 0, 0, 0.2351], ["Pu", "3a", 0, 0, 0.7329], ["O", "9b", 0.0176, 0.4171, 0.4765], ["O", "9b", 0.087, 0.7264, 0.3184]]}}, "values": {"formation_energy_eV_per_atom": -2.67, "energy_above_hull_meV_per_atom": 33, "cohesive_energy_eV_per_atom": 5.33, "band_gap_eV": 2.15, "gap_is_direct": false, "least_direct_gap_eV": 2.21, "density_g_per_cm3": 5.73, "volume_Å3_per_atom": 13.77, "magnetic_order": "antiferromagnetic", "kind_of_order_is_decided_in_this_method": true, "net_moment_μB_per_formula_unit": 0.0, "formation_energy_with_spin_orbit_eV_per_atom": -2.737, "band_gap_with_spin_orbit_eV": 1.71, "dimensions_of_bonding": 3, "is_polar": true, "nearest_neighbours_Å": {"Pu–O": 2.0, "Y–O": 2.23, "Na–O": 2.34}, "neighbours": {"Na1": "6 O (3 at 2.34 and 3 at 2.71 Å)", "Na2": "6 O (3 at 2.36 and 3 at 2.68 Å)", "Y": "6 O (3 at 2.23 and 3 at 2.26 Å) [YO₆ octahedron]", "Pu": "6 O at 2.00 Å [PuO₆ octahedron]", "O1": "1 Pu at 2.00 Å, 1 Y at 2.26 Å and 2 Na at 2.36 and 2.71 Å", "O2": "1 Pu at 2.00 Å, 1 Y at 2.23 Å and 2 Na at 2.34 and 2.68 Å"}, "shortest_distances_of_other_pairs_Å": {"Na–Pu": 3.33, "Na–Y": 3.35}, "lowest_mixture_of_other_formulas": [{"formula": "Na2PuO4", "space_group": "Pbam", "share_of_atoms": 0.506, "formation_energy_eV_per_atom": -2.465, "structure_is_by_analogy": true}, {"formula": "Y6PuO12", "space_group": "R-3", "share_of_atoms": 0.317, "formation_energy_eV_per_atom": -3.687, "structure_is_by_analogy": true}, {"formula": "Na5PuO6", "space_group": "C2/m", "share_of_atoms": 0.133, "formation_energy_eV_per_atom": -2.166, "structure_is_by_analogy": true}, {"formula": "O2", "space_group": "C2/m", "share_of_atoms": 0.044, "formation_energy_eV_per_atom": -0.028, "structure_is_from": "the Materials Project"}], "energy_above_that_mixture_meV_per_atom": 33}, "notes_on_the_results": {"notes": ["Through its 6 O, Na1 shares a face with 1 Y, edges with 3 Pu, and corners with 6 Na (Na–O–Na 107 to 110°) and 3 Y. Through its 6 O, Na2 shares a face with 1 Pu, edges with 3 Y, and corners with 6 Na (Na–O–Na 107 to 110°) and 3 Pu. Through its 6 O, Y shares a face with 1 Na, edges with 3 Na, and corners with 3 Na and 6 Pu. Through its 6 O, Pu shares a face with 1 Na, edges with 3 Na, and corners with 3 Na and 6 Y."]}, "run_times": {"relaxation_and_ground_state": ["The learned potential PET-OMat, first guess at the structure, which DFT may not use (10 atoms): 7 s on 4 vCPUs (Intel Xeon).", "r²SCAN single point, 4 runs: from 8 s (10 atoms, 4×4×4 k-mesh, light settings) to 44 s (10 atoms, 4×4×4 k-mesh, spin-polarised) on 4 vCPUs (Intel Xeon), summing to 1.8 min.", "r²SCAN single point, 9 runs (spin-polarised): from 6 s (20 atoms, 32 k-points, light settings) to 31 s (20 atoms, 196 k-points) on 16 vCPUs, summing to 2.8 min.", "r²SCAN relaxation (10 atoms, 4×4×4 k-mesh, spin-polarised, 10 steps): 2.9 min on 4 vCPUs (Intel Xeon).", "r²SCAN single point with band energies, 3 runs (20 atoms, 196 k-points, spin-polarised): from 53 s (bands at 38 k-points) to 2.0 min (bands at 52 k-points) on 16 vCPUs (Intel Xeon), summing to 4.5 min.", "r²SCAN single point with band energies (20 atoms, 25 k-points, bands at 12 k-points, spin-polarised): 59 s on 4 vCPUs (Intel Xeon).", "r²SCAN+SOC single point with band energies, 2 runs (20 atoms, 25 k-points): 32 s (bands at 12 k-points) and 15 min (with a search for the band edges over many further k-points) on 16 vCPUs.", "Together these used 6.6 vCPU-hours."]}}